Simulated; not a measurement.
{"formula": "BaO", "space_group": "Fm-3m", "property": "point defect", "of": {"defect": "interstitial Li"}, "method": {"name": "HSE06 supercell at one k-point, with the atoms held where r²SCAN left them after a search in PBEsol, and corrected for its size", "program": "VASP 6.6.1, with our DFT code for the band gap and the permittivities, and pydefect 0.10.1 for the correction", "known_error": "This sort of defect wasn't checked systematically, but donors' levels deeper than 0.1 eV were 0.3 eV from measured ones on average, and anion vacancies' 0.5 eV."}, "notes": ["Charges from +1 to −1 were calculated, in a supercell of 54 atoms whose images lie 11.8 Å apart. There, at one mean-value k-point, away from Γ, VASP relaxed four defect structures with PBEsol, and then, with r²SCAN, the best at each charge that the defect held. A relaxation stops, often at its first step in the second functional, once it is predicted to gain under 4 meV more in the first or 8 meV in the second, and that gain is counted. One that runs out of steps may have up to 50 meV left. The size correction (after Kumagai and Oba) uses a static permittivity of 59.", "Only the nearest neighbours are listed, so longer bonds may be left out.", "The remaining notes are on the crystal's structure and ground state.", "The gap in r²SCAN is typically 20 to 30% too narrow, by our tests."], "caution": "Some of these results are doubtful; see the notes after them.", "values": {"host_band_gap_eV": 3.32, "stable_charges": [1, 0], "transition_levels": [{"charges": "+1/0", "above_valence_band_eV": 3.32, "below_conduction_band_eV": 0.0, "kind": "shallow donor"}]}, "structure": {"cell": {"a": 5.544}, "sites": [["Ba", "4a", 0, 0, 0], ["O", "4b", 0.5, 0.5, 0.5]], "relaxed_in": "r²SCAN", "starting_structure": "a measured one from the Crystallography Open Database"}, "ground_state": {"method": "r²SCAN", "program": "our DFT code", "energy_above_hull_meV_per_atom": 0, "magnetic_order": "none"}, "notes_on_the_results": {"notes": ["VASP then ran HSE06 on two of the defect's structures and on the perfect cell, with the atoms held. Those are the states that were stable in r²SCAN or might become so, and the hybrid hasn't tested any other charge. The valence-band top is the perfect cell's highest level, moved by r²SCAN's step from its k-point to the true top, and the gap of 3.3 eV is HSE06's by our DFT code.", "As the Fermi level rises through the gap, the defect's charge goes from +1 to 0. (+1/0) is shallow: no deeper state of its electron was found, and a hydrogen-like model with a calculated band mass of 0.47 free-electron masses binds it by under 0.01 eV. No negative state was found to be stable in the gap.", "Counting from the valence-band top, the study from r²SCAN's energies, in the same gap, has (+1/0) shallow, under 0.01 eV from the conduction-band bottom by a hydrogen-like model.", "At a charge of +1, it has 4 O at 2.10 Å.", "In HSE06 some of the charge is in a band at a charge of 0, so that state is left out.", "These further numbers aren't settled. A state at a charge of 0 isn't counted, since some of the charge is in a band. If it is counted, then by HSE06's own states, at +1 and 0, (+1/0) lies 0.18 eV inside the conduction band. The energy of so spread an electron depends on the cell. At its one k-point, the perfect crystal's lowest empty level lies 0.37 eV above the conduction-band bottom, and the electron gains up to 0.11 eV by exchange with itself.", "A shallow level's depth isn't the hybrid's own, since the model takes its mass and permittivity from the study in r²SCAN. HSE06 often makes so wide a gap too narrow, by a few tenths of an eV or, in the widest, by over 2 eV, so levels may lie further from one edge or both than is given, and one just inside the true gap may be missed."]}, "run_times": {"this_property": ["Our DFT code, r²SCAN single point (2 atoms, 6×6×6 k-mesh): 3 s on 4 vCPUs (Intel Xeon).", "Our DFT code, HSE06 single point (2 atoms, 6×6×6 k-mesh): 3 s on 16 vCPUs (AMD EPYC).", "Our DFT code, r²SCAN single point with band energies (2 atoms, 432 k-points, bands at 4 k-points): 3 s on 4 vCPUs (Intel Xeon).", "Our DFT code, r²SCAN DFPT Γ-point phonons, permittivity and Born charges with their ground state (2 atoms, 7×7×7 k-mesh, further k-points of its own for the field's response): 7 s on 4 vCPUs (Intel Xeon).", "pydefect, finite-size charge corrections, 5 runs: 2 to 4 s each on 4 vCPUs, summing to 15 s.", "Its runs, timed or not, include those on the perfect crystal, and the semilocal search for the defect's structures."]}}